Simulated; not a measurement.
{"formula": "YPt6Sn", "space_group": "P4/mmm", "property": "electric field gradients and quadrupole couplings", "method": {"name": "r²SCAN", "program": "dft", "known_error": "These runs use's own PAW data, which differ from the ground state's."}, "notes": ["The gradients are for atoms at rest. Vzz is the tensor's principal value of largest size. A site's number counts its element's sites in the structure's order.", "Spin–orbit coupling is left out, which can move the gradients at and beside Pt and Sn. In our tests it moved some heavy elements' by next to nothing, and Bi's in Bi₂Se₃ by over half."], "caution": "Some of these results are doubtful; see the notes after them.", "structure": {"cell": {"a": 4.069, "c": 8.093}, "sites": [["Y", "1a", 0, 0, 0], ["Pt", "1c", 0.5, 0.5, 0], ["Pt", "1d", 0.5, 0.5, 0.5], ["Pt", "4i", 0, 0.5, 0.2561], ["Sn", "1b", 0, 0, 0.5]], "relaxed_in": "r²SCAN", "starting_structure": "a calculated one from the Alexandria database"}, "values": {"sites": {"Y": {"Vzz_1e21_V_per_m2": 0.81, "asymmetry": 0.0}, "Pt1": {"Vzz_1e21_V_per_m2": -11.9, "asymmetry": 0.0, "Vzz_axis": "along c"}, "Pt2": {"Vzz_1e21_V_per_m2": -13.2, "asymmetry": 0.0, "Vzz_axis": "along c"}, "Pt3": {"Vzz_1e21_V_per_m2": -12.0, "asymmetry": 0.09, "Vzz_axis": "at right angles to c"}, "Sn": {"Vzz_1e21_V_per_m2": -0.91, "asymmetry": 0.0}}}, "ground_state": {"method": "r²SCAN", "program": "dft", "energy_above_hull_meV_per_atom": 1, "magnetic_order": "none"}, "notes_on_the_results": {"notes": ["By Löwdin's projections in the DFT code, Pt1's d orbitals hold 9.01 electrons, and dxy + dx²−y² − (dxz + dyz)/2 − dz² is +0.05, with z along the axis of Vzz; Pt2's d orbitals hold 9.06 electrons, and dxy + dx²−y² − (dxz + dyz)/2 − dz² is +0.03, with z along the axis of Vzz; Pt3's d orbitals hold 9.04 electrons, and dxy + dx²−y² − (dxz + dyz)/2 − dz² is +0.04, with z along the axis of Vzz. These counts move charge from anions to cations, so they compare only between sites with like neighbours, and to about 0.03 electron. A positive imbalance makes Vzz more positive, but uneven p orbitals, which aren't counted, often outweigh it.", "The gradient at Pt1, Pt2 and Pt3 is what is left of large parts that cancel.", "At Y and Sn, a coarser mesh of k-points may change the gradient by up to a quarter, or by 0.04 × 10²¹ V/m² where it is small.", "We haven't compared a gradient at Pt1, Pt2 and Pt3 with measurement, so the known error doesn't cover it."]}, "run_times": {"this_property": ["r²SCAN single point with electric field gradients (8 atoms, 2,744 k-points): 42 s on 4 vCPUs (Intel Xeon).", "r²SCAN single point with electric field gradients on a coarser k-mesh as a check (8 atoms, 1,352 k-points): 65 s on 4 vCPUs (Intel Xeon).", "r²SCAN single point (8 atoms, 648 k-points): 24 s on 4 vCPUs (AMD EPYC).", "Together these used 8.7 vCPU-minutes."]}}